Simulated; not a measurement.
{"formula": "Rb2K2F5", "space_group": "Cmce", "property": "Bader charges", "method": {"name": "r²SCAN, with Bader's analysis of the density", "program": "our DFT code", "known_error": "In our tests on over 100 crystals, our DFT code's and VASP's mean charges of an element differed by 0.01 e in the median, and by about 0.3 e at most, in perchlorates, where our DFT code's match a calculation with all the electrons."}, "notes": ["Sites are numbered by element in the order of the structure's list, and are given only where an element's atoms differ by 0.05 e or more.", "A Bader charge is not an oxidation state: in a salt it's usually smaller, and in an alloy it also counts how the atoms share the space.", "Our own script averages the atoms' charges, and gives any maximum of the density on a bond between two like atoms of a non-metal or metalloid to those atoms.", "Electrons between the atoms, as in an electride, count as an atom's unless the density has a maximum there.", "The remaining notes are on the crystal's structure and ground state.", "r²SCAN can give a metal moments that are too large, or that the real one lacks, and can choose the wrong order."], "caution": "The crystal's structure or ground state is in some doubt; see the notes after the results.", "values": {"mean_charges_e": {"Rb": 0.9, "K": 0.88, "F": -0.71}, "charges_of_unlike_sites_e": {"F1": -0.8, "F2": -0.69}, "mean_basin_volumes_Å3": {"Rb": 25.7, "K": 18.0, "F": 17.1}}, "structure": {"cell": {"a": 13.905, "b": 7.055, "c": 7.077}, "sites": [["Rb", "8d", 0.1939, 0, 0], ["K", "8f", 0, 0.1633, 0.3367], ["F", "4a", 0, 0, 0], ["F", "16g", 0.1293, 0.1346, 0.6346]], "relaxed_in": "r²SCAN", "starting_structure": "a calculated one from the Alexandria database"}, "ground_state": {"method": "r²SCAN", "program": "our DFT code", "energy_above_hull_meV_per_atom": 55, "magnetic_order": "ferromagnetic", "kind_of_order_is_decided_in_this_method": false}, "notes_on_the_results": {"notes": ["The remaining notes are on the crystal's structure and ground state.", "The magnetic order is undecided, since the lowest states are too close to rank with confidence.", "The crystal's carriers and moments are those of holes in its anions' p bands. A functional without exact exchange spreads such holes too far, and so can a hybrid on the same symmetric structure. A real crystal would probably trap them, on single anions or in bonds between two, and not be a magnetic metal."]}, "run_times": {"this_property": ["Our DFT code, r²SCAN single point with Bader charges (18 atoms, 300 k-points, spin-polarised): 71 s on 16 vCPUs (Intel Xeon)."]}}